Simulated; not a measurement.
{"material": "amorphous Hf₆₇Ti₂₅Ta₈ oxide", "nominal_atomic_percent": {"Hf": 22.04, "O": 67.11, "Ta": 2.63, "Ti": 8.22}, "how_its_cells_were_made": "The learned potential PET-MAD-S 1.6 cooled 6 melts of about 99 atoms (starting temperature 3900 to 4400 K) at 86 to 96 K/ps, with its pressure corrected to DFT's, to 45% of their starting temperature, and then to 300 K in a few ps. VASP, in r²SCAN+rVV10 without spin, then relaxed each glass's atoms and volume at 0 K. Springs kept the hot anions from pairing. So fast a quench leaves more disorder than a real glass has, and the composition may really crystallise or unmix.", "cell": "Number 6 of 6. One cell's values scatter about the glass's.", "atoms_in_the_cell": {"Hf": 22, "O": 70, "Ta": 4, "Ti": 8}, "structure": {"method": "A learned potential's quench, last relaxed in r²SCAN+rVV10 by our DFT code.", "cubic_cell_side_angstrom": 10.609, "positions_angstrom": {"Hf": [[7.58, 5.15, 5.39], [5.43, 8.29, 1.96], [9.04, 3.73, 2.99], [2.72, 9.28, 10.33], [8.97, 2.23, 5.98], [6.59, 3.43, 10.4], [10.48, 8.03, 9.25], [2.12, 9.32, 3.02], [7.18, 1.16, 2.47], [3.9, 2.18, 9.3], [3.44, 6.32, 4.06], [7.76, 7.82, 7.38], [8.5, 7.82, 3.38], [9.66, 0.02, 0.67], [0.79, 1.03, 8.79], [5.72, 4.49, 2.9], [3.95, 5.61, 10.4], [4.93, 5.16, 7.07], [1.79, 3.36, 3.77], [2.95, 0.58, 5.85], [5.38, 9.44, 4.85], [9.24, 4.46, 8.66]], "O": [[3.95, 1.4, 7.43], [4.92, 1.99, 0.58], [0.41, 4.02, 2.24], [7.61, 1.27, 7.09], [9.84, 8.96, 4.47], [10.42, 2.52, 7.47], [1.62, 5.13, 4.85], [3.02, 3.69, 10.41], [2.14, 5.57, 0.96], [6.81, 7.35, 9.33], [2.48, 2.36, 2.07], [7.66, 0.79, 0.4], [9.64, 8.81, 7.52], [5.39, 2.32, 3.08], [4.0, 8.47, 3.61], [3.53, 4.34, 3.44], [1.5, 10.4, 7.28], [1.87, 7.77, 8.99], [8.44, 4.04, 6.86], [6.37, 8.69, 6.34], [8.68, 9.76, 2.38], [3.06, 4.42, 7.14], [6.59, 8.23, 3.74], [4.06, 6.54, 8.46], [9.9, 0.39, 5.89], [0.5, 10.47, 2.29], [3.97, 9.15, 8.63], [3.38, 10.07, 1.52], [6.75, 6.06, 7.07], [9.46, 0.54, 9.14], [1.26, 7.68, 6.37], [5.65, 10.41, 2.74], [8.19, 2.84, 9.31], [4.84, 6.38, 2.63], [8.71, 6.94, 5.53], [3.83, 6.71, 6.02], [9.01, 8.79, 10.43], [9.94, 6.62, 2.73], [5.42, 4.8, 0.88], [5.12, 4.25, 9.08], [7.95, 5.07, 10.3], [5.72, 9.58, 0.33], [2.78, 0.64, 9.82], [7.03, 9.75, 8.57], [10.39, 2.29, 4.25], [7.62, 5.39, 3.26], [9.13, 6.58, 8.57], [2.0, 2.62, 8.49], [10.24, 6.68, 0.19], [2.08, 2.45, 5.56], [0.29, 5.14, 7.14], [5.79, 3.38, 6.56], [5.55, 5.2, 4.89], [0.71, 9.85, 9.98], [0.46, 1.81, 0.17], [4.2, 7.61, 0.3], [1.77, 7.3, 3.42], [3.26, 0.53, 3.81], [1.31, 10.17, 4.73], [9.73, 4.77, 4.69], [7.79, 3.16, 4.49], [9.23, 1.62, 2.24], [0.25, 4.3, 9.85], [1.56, 8.32, 1.2], [5.92, 1.75, 8.94], [5.18, 0.72, 5.44], [3.63, 9.25, 6.08], [7.32, 3.24, 1.79], [8.03, 0.67, 4.28], [7.31, 7.44, 1.47]], "Ta": [[3.02, 7.88, 7.35], [9.88, 0.29, 3.79], [1.27, 3.5, 0.53], [4.08, 1.24, 2.17]], "Ti": [[1.53, 3.61, 7.01], [5.67, 8.81, 9.41], [5.78, 1.69, 6.91], [8.19, 6.92, 10.59], [0.17, 9.42, 6.15], [7.68, 0.85, 9.07], [0.83, 6.71, 1.65], [0.14, 6.0, 5.56]]}}, "density": {"method": "The volume that VASP's r²SCAN+rVV10 gave after the learned potential's quench.", "known_error": "It was 4% from the measured density (root mean square) in 45 oxide glasses and dense films.", "g_per_cm3": 8.56}, "thermal_conductivity": {"method": "Calculated by the harmonic theory of Allen and Feldman, in r²SCAN+rVV10 without spin, by our plane-wave PAW DFT code. That relaxed the cell's atoms again at its volume, to 0.003 eV/Å, and found its force constants by perturbation theory, at 500 eV and Γ. They were interpolated to 4×4×4 wavevectors, with the long-ranged forces of the Born charges. A mode's diffusivity sums its couplings to the others by the heat flux, and we gave that sum's delta function a Gaussian's standard deviation of 1.1 meV, which is four spacings of the lower half of the modes. The modes have Bose–Einstein statistics, and the structure is frozen at every temperature. Anharmonicity, the long free paths of sound waves, any electrons' heat and a film's interfaces are left out.", "known_error": "It usually reads low, and it failed its check on films. For about 55 bulk oxide glasses at room temperature, it gave a median 0.8 of the measured value, and 0.65 to 1.1 for eight in ten. About a quarter of those were measured as diffusivities, which we multiplied by our own heat capacities. For 19 oxide and nitride films the median was 0.8 too, but that range was 0.5 to 1.6, and it predicted the changes between one laboratory's films no better than assuming none. In–Zn and In–Ga–Zn oxides read 0.45 to 0.75, and no oxide of Hf or Zr could be checked. Other temperatures are nearly unchecked, and the cold values can be much lower still, as Si₃N₄'s was at 100 K.", "at_300_k_w_per_m_k": 0.96, "along_x_y_and_z_at_300_k_w_per_m_k": [0.934, 0.953, 0.993], "by_temperature_w_per_m_k": {"100 K": 0.458, "150 K": 0.644, "200 K": 0.784, "250 K": 0.886, "300 K": 0.96, "400 K": 1.05, "500 K": 1.1, "600 K": 1.14}}, "dielectric_response": {"method": "Perturbation theory in r²SCAN+rVV10 by our DFT code, on a shifted 2×2×2 mesh, with the ions' part from the harmonic modes at Γ. One soft mode can dominate that part in a cell.", "known_error": "These weren't themselves checked against measurements. In 356 oxide cells both constants were a median 2% above those of a method in VASP, whose static constant erred by about 25% against measured oxides. That one was 1.6 to 1.8 times too high for five of nine films with much La or Zr, and only 0.4 to 0.6 of the four highest measured constants, those of Nb₂O₅, SrTa₂O₆, LaLuO₃ and a bismuth borate.", "electronic_dielectric_constant": 4.92, "static_dielectric_constant": 26.2, "mean_born_charges_e": {"Hf": 5.28, "O": -2.58, "Ta": 6.09, "Ti": 5.01}}, "run_times": ["r²SCAN+rVV10 relaxation, perturbation theory with a field and Allen–Feldman sums in our DFT code (104 atoms): 808 s on 16 vCPUs (AMD EPYC)."]}